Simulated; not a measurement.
{"fragment": "IrCl(CO)3", "formula": "IrC3O3Cl", "covered_by": "C2H5*, 4 in the cell, or 3.9 a nm²", "face": "Ir(111)", "about": "Part of a network of reactions for the thermal atomic layer deposition of Ir on itself. The slab was cut from the crystal at rev-vdW-DF2's lattice (a = 3.859 Å), and is 11.1 Å thick, with its lowest 67% of atoms held. In rev-vdW-DF2's tests of this slab with Cl, CO and an adatom, a finer k-mesh than the energies' moved an energy of adsorption by up to 0.02 eV (1.0%), a wider cell (where the site was the same) by 0.05 eV (2.3%), and more held layers by 0.06 eV (2.9%), where the percentages are of those energies' mean size.", "method": "Plane-wave PAW DFT in our DFT code. rev-vdW-DF2 made the structures and vibrations, from starts that learned potentials proposed, and r²SCAN+rVV10, optB88-vdW and RPBE are single points on those structures. optB88-vdW is close kin to rev-vdW-DF2, so their agreement shows little. RPBE has no dispersion, so it binds large fragments too weakly, to the slab and to each other. A star marks what is adsorbed. Energies are electronic, with no zero-point energy unless they say so. PET-MAD ran with D3 dispersion. The slab is Ir96, with its lowest 64 atoms held, in a cell of 1.03 nm² by 30 Å, with a dipole correction. Its k-mesh is 2×2 shifted for structures and 3×3 shifted for energies, which are extrapolated from a Gaussian smearing of 0.2 eV. Each energy had a search for lower electronic states. rev-vdW-DF2's also tested for a magnet, and the other methods have spin only where it found one. In a bond or a structure the slab's atoms are marked (s) and the layer's (l), and z is from the slab's highest atom under the layer alone. Atoms count as bonded within 1.22 times the sum of their covalent radii plus 0.1 Å, and hollows of different stacking aren't told apart. Wavenumbers are with the slab held still, so by the reduced mass the stretch of a bond to one of its atoms is too low, by up to about half where that atom is much the lighter. The layer is held still too, so the stretch of a heavy atom's bond to one of its light atoms can be several times too low. The layer's copies are spectators, and whatever the equation names is added to them. Every structure has that same count, which stay whole on the slab but are arranged anew, and its energy is taken against the layer alone, as its own search arranged it, which needn't be the lowest way. What is added can squeeze the spectators into the rest of a small cell, which can cost more than on a wide face at this coverage. Only a metal atom that is added, bare or in a complex, may bond to spectators, and not if one of its ligands is their like. Any other bond to one counts as another species, and so as another step. Whether such a layer would form, or last at a process's temperature, isn't tested here.", "the_layer_alone_in_rev-vdW-DF2": {"copies_by_their_bonds": {"C to 1 Ir": 4}}, "known_errors": ["Against 9 binding energies of H, O and small molecules on Ru, Rh and Ir, derived from measurements, the mean absolute error was 0.33 eV (29% of the mean size) in rev-vdW-DF2, 0.49 (43%) in r²SCAN+rVV10, 0.33 (29%) in optB88-vdW and 0.29 (25%) in RPBE. In rev-vdW-DF2, all of them were too strong. RPBE's error is mostly that of NH₃ and two alkanes, which it binds too weakly or not at all. In rev-vdW-DF2, 7 differences between them of over 0.2 eV (0.61 on average) were 25% off, and 100% had the right sign. So rev-vdW-DF2 missed our pass mark (0.2 eV and 25%, with differences under 50% off and 85% right in sign). Trends between faces are barely tested. No measured case had a halogen, a precursor or a large ligand, or was on Mo or a compound.", "In all 26 whole reactions that were checked against tabulated enthalpies (of metal halides, carbonyls and RuO₄), all four methods put the way from the gaseous precursor to the film too far uphill, by a mean 1.6 to 1.9 eV a molecule (47% to 57% of the mean size). Their spread doesn't show this error, and how it's shared among the steps is unknown.", "That check is of clean faces. Among spectators only two values were checked, water's binding among O on Ru and CO's barrier to burning among O on Rh (with 0.44 of a layer, against the measured 0.5), and the mean absolute error was 0.18 eV (20% of the mean size) in rev-vdW-DF2, 0.33 (37%) in r²SCAN+rVV10, 0.18 (21%) in optB88-vdW and 0.27 (30%) in RPBE. These are too few for a pass.", "A lower arrangement may exist. A fragment that is no step's reactant has seldom had such a start.", "Of 161 random states and tops on covered faces, a search twice as long from another seed found one lower by over 0.1 eV for 29 (18%), by 1.12 eV at most, and only a higher one for 25. It found one for 1 of the 2 that had none.", "In 14 random cases with no spin in the narrower cells, VASP's r²SCAN+rVV10 gave the saddles' heights over their two ends within 0.008 eV of this program's on average (1.0% of their mean size), and 0.04 eV at worst."], "search": "The learned potential PET-MAD relaxed 56 starts, and then 32 changes to the lowest. The starts brought the free molecule down onto the layer or into a hole in it, or took its poses from the clean face, so a lower form may lie behind a barrier. Some were set aside, as it broke up (7 starts); it left the surface (1 start). Another learned potential relaxed the lowest again. DFT relaxed 5 of the proposed structures.", "reaction": "IrCl(CO)3(g) → IrCl(CO)3*", "its_energy_eV": {"covered": {"rev-vdW-DF2": -2.62, "r²SCAN+rVV10": -3.28, "optB88-vdW": -2.51, "RPBE": 0.18, "range": "3.46 eV, 161% of their mean size (0.77 eV without RPBE)", "signs": "differ, but only by RPBE's"}, "clean": {"rev-vdW-DF2": -3.33, "r²SCAN+rVV10": -3.95, "optB88-vdW": -3.24, "RPBE": -1.56}}, "rise_from_the_clean_face_eV": {"rev-vdW-DF2": 0.71, "r²SCAN+rVV10": 0.68, "optB88-vdW": 0.73, "RPBE": 1.74, "range": "1.06 eV, 110% of their mean size (0.05 eV without RPBE)", "signs": "agree"}, "entrance": "PET-MAD pressed the molecule through the layer onto the slab and lifted it off in several ways, and DFT relaxed only the highest point of the lowest one or two, with the height of its centre held and springs that keep its bonds from stretching far, which can raise it. A point whose layer then moved by over 0.8 Å is passed over, so the easiest way in may be lower. It lay 5.2 Å from the slab, and at -0.20 eV against the free molecule in rev-vdW-DF2. So no clear barrier over the gas was seen, but the potential may hide one further in.", "in_rev-vdW-DF2": {"bonded": "Ir to 3 Ir; C to 1 Ir (×2); Cl to 1 Ir", "bonded_on_the_clean_face": "Ir to 3 Ir; C to 1 Ir (×2); Cl to 1 Ir", "bonds_to_the_slab_Å": {"Ir1–Ir(s)": [2.66, 2.8, 2.85], "C2–Ir(s)": [2.0], "C6–Ir(s)": [2.02], "Cl8–Ir(s)": [2.42]}, "own_bonds_Å": {"Ir1–C2": 2.04, "C2–O3": 1.19, "Ir1–C4": 1.88, "C4–O5": 1.16, "Ir1–C6": 2.0, "C6–O7": 1.19, "Ir1–Cl8": 2.66}, "bader_charge_e": -0.65, "bader_charges_e": {"Ir1": 0.48, "C2": 0.83, "O3": -1.1, "C4": 0.95, "O5": -1.09, "C6": 0.78, "O7": -1.11, "Cl8": -0.39}, "work_function_eV": {"the_layer_alone": 4.7, "with_it": 5.3}, "wavenumbers_cm-1": "47 57 68 79 92 120 127 143 158 219 236 254 387 421 427 439 460 483 496 502 577 1729 1773 1991", "to_the_nearest_spectators_Å": ["C6–H(l) 2.35", "O3–H(l) 2.36", "Cl8–H(l) 2.59"], "structure_Å": "Ir1 0.00 0.00 2.14; C2 -0.36 -2.01 2.00; O3 -0.45 -2.84 2.84; C4 0.23 0.39 3.96; O5 0.39 0.68 5.07; C6 -1.86 0.73 2.02; O7 -2.65 1.08 2.84; Cl8 2.49 -0.93 2.16; Ir(s) -0.37 -1.77 0.01; Ir(s) -1.76 0.69 0.01; Ir(s) 0.99 0.68 -0.23; Ir(s) 2.38 -1.71 -0.13; H(l) -2.59 -1.43 2.55; H(l) 0.37 -5.05 2.82; H(l) 3.96 -3.04 2.40"}, "doubts": ["Some of these results are doubtful; see the notes after them."], "notes_on_the_results": {"doubts": ["In rev-vdW-DF2 2 of 5 starts of IrCl(CO)3* didn't stay as they were. The lowest of those became Ir(CO)3* + Cl*, 0.01 eV below the given state, which may be short-lived.", "On PET-MAD 7 of 56 starts of IrCl(CO)3* broke up, so it may split where it reaches the slab, as most of those starts put it in a ready hole in the layer. Its state is only the lowest that stayed whole.", "On PET-MAD 22 of 64 starts of IrCl(CO)3* on the clean face broke up, so it may split as it lands. Its state is only the lowest that stayed whole."]}, "run_times": ["a search for a fragment's layers with the learned potential PET-MAD (173 atoms): 4,921 s on 16 vCPUs (AMD EPYC).", "anneals by molecular dynamics, and relaxations with a learned potential, and not DFT (124 atoms): 116 s on one shared H100.", "relaxations with a learned potential, and not DFT, 2 runs (124 to 132 atoms): 2 to 3 s each on one shared H100.", "rev-vdW-DF2 relaxation of a slab in our DFT code, 10 runs (124 to 132 atoms): 97 to 1,115 s each on 16 vCPUs (AMD EPYC, Intel Xeon).", "rev-vdW-DF2 single point on a slab in our DFT code, with a search for lower electronic states, 7 runs (124 to 132 atoms): 52 to 1,349 s each on 16 vCPUs (AMD EPYC, Intel Xeon).", "a search for a fragment's poses with the learned potential PET-MAD (104 atoms): 757 s on 16 vCPUs (AMD EPYC).", "a search for a fragment's poses among spectators with the learned potential PET-MAD (132 atoms): 2,247 s on 16 vCPUs (Intel Xeon).", "r²SCAN+rVV10 single point on a slab in our DFT code, with a search for lower electronic states, 4 runs (124 to 132 atoms): 280 to 766 s each on 16 vCPUs (AMD EPYC, Intel Xeon).", "optB88-vdW single point on a slab in our DFT code, with a search for lower electronic states, 4 runs (124 to 132 atoms): 142 to 321 s each on 16 vCPUs (Intel Xeon).", "RPBE single point on a slab in our DFT code, with a search for lower electronic states, 4 runs (124 to 132 atoms): 77 to 150 s each on 16 vCPUs (AMD EPYC, Intel Xeon).", "rev-vdW-DF2 force constants of an adsorbate by finite differences in our DFT code, 2 runs (132 atoms): 1,057 to 1,747 s each on 16 vCPUs (Intel Xeon).", "rev-vdW-DF2 relaxation with a molecule's height held in our DFT code, with the learned potential PET-MAD choosing the steps, 2 runs (132 atoms): 359 to 832 s each on 16 vCPUs (AMD EPYC, Intel Xeon)."]}